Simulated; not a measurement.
{"material": "amorphous SiO₂/largely crystalline HfO₂ with an oxide layer of 75% P and 25% La", "family": "dipole layers between amorphous silica and largely crystalline hafnia", "design": {"dopant": "La", "codopant": "P", "share": 75}, "added_cations_1e14_per_cm2": {"La": 1.81, "P": 5.44}, "method": "Learned potentials made this structure. NEP89 quenched the two films, and PET-MAD relaxed them, and then, with every mass set to 25 u, melted the middle of the stack at 5000 K, held it at 3200 K for 4.5 ps, cooled it to 1400 K in 9 ps and then to 100 K, and relaxed it. r²SCAN at 500 eV (PAW, Γ point, dipole correction) then relaxed it for up to 12 steps, towards 0.12 eV/Å. Atoms tagged 0 stayed where the potentials put them, and those tagged 2 moved as one body. The undoped stacks' and crystalline oxides' values were calculated beforehand in the DFT code, with the same PAW files. A threshold shift is the vacuum step of a blank, which is the same stack with a layer of HfO₂, less this stack's. In trials with P alone, no chain of bonds joined the silica to the hafnia in 3 of 16 cells. The shift of such a cell is that of two separate faces with the oxide between them, and not of a bonded gate stack.", "check_against_measurements": "This method missed its check: for six elements, differences between mean shifts were 0.32 V off, where 0.25 was allowed and predicting no change gives 0.44. That supports a large change's direction, and not its size. The other quantities are unchecked. No measured shift was compared for P.", "limits": "There is no silicon channel, gate metal or fixed charge, and the layer was put at the interface by hand. The potentials have no explicit long-range electrostatics. PET-MAD's energies favour large dipoles more than r²SCAN's do, so it probably exaggerates differences between layers. The slab's free faces can set its gap. The melt's height is fixed by an assumed volume for each oxide, which the added thickness mostly repeats.", "note": "This is one small glass. Its step scatters from glass to glass by 0.6 to 1.2 V, depending on the layer, so only the mean of many is a prediction. A state's shares are as the DFT code divides it among the atoms, and another division would give other shares.", "zero_of_the_shifts": "The blank only adds HfO₂ to HfO₂, which should shift nothing, yet its vacuum step lies 0.26 ± 0.05 V from that of the stack with no layer, for an unknown cause. So the zero of these shifts is unsure by about that much, and those from the blank were mostly more negative than the measured ones.", "threshold_shift_of_all_cells_V": {"mean": -0.51, "standard_error": 0.103, "cells": 127, "mean_from_the_stack_with_no_layer": -0.246}, "r2SCAN": {"vacuum_step_hafnia_less_silica_eV": -1.106, "slab_gap_eV": 3.78, "highest_filled_state_shares": {"O": 0.96, "Si": 0.0, "Hf": 0.01, "P": 0.01, "La": 0.01}, "lowest_empty_state_shares": {"O": 0.39, "Si": 0.0, "Hf": 0.61, "P": 0.0, "La": 0.0}, "threshold_shift_V": -0.752, "largest_force_left_eV_per_angstrom": 0.842, "dopants": {"La": {"effective_coordination_number": 5.02, "oxygen_bond_angstrom": 2.403, "share_of_its_oxygens_on_Si": 0.25, "share_of_its_oxygens_on_Hf": 0.25}, "P": {"effective_coordination_number": 3.9, "oxygen_bond_angstrom": 1.536, "share_of_its_oxygens_on_Si": 0.26, "share_of_its_oxygens_on_Hf": 0.39}}, "Si_O_Si_bridges": 41, "oxygens_on_one_Si": 14, "O_O_bonds": 0}, "structure_from_the_learned_potentials": {"cell_angstrom": [10.5, 10.5, 30.0], "elements": "O O Si O Si O O O O O Si Si O O O O O O O Si O O Si O O O O O Si O O O O Si O Si O Si O O Si O O O Si O O O Si O Si Si Si Si Si O O O O O O O O O Si Si Si Si O Si O Si Hf O O O Hf Hf O O O O O O Hf Hf O O O O O O O O O O O O O O O Hf Hf O O Hf Hf O O Hf Hf O O O Hf O O Hf Hf Hf O Hf O O O O O Hf O O Hf Hf O Hf O O O O Hf Hf O O Hf Hf P O O O O O O La La O P O O O P O O O O P O P O O P O", "tags": "00010011011110000011101100110101000001010110010010111111110011111000000011221221212122212111122122222211211112222122112211212112221121111212111211111111111111111111111111", "positions_angstrom": [[3.497, 2.172, 6.131], [4.709, 10.22, 8.458], [0.591, 2.062, 8.493], [7.389, 2.49, 9.198], [2.102, 1.363, 6.141], [1.678, 7.81, 5.034], [0.471, 2.229, 10.13], [4.21, 2.249, 13.169], [9.574, 1.588, 8.15], [8.658, 0.265, 10.262], [6.858, 3.951, 9.546], [9.179, 5.326, 11.21], [5.622, 3.756, 10.525], [1.025, 2.388, 5.476], [9.637, 4.157, 6.224], [4.038, 8.484, 5.686], [7.383, 0.137, 8.1], [5.687, 0.768, 6.291], [4.648, 8.462, 10.475], [4.466, 4.656, 11.235], [9.794, 6.49, 10.311], [10.448, 8.305, 8.766], [4.876, 0.925, 9.562], [8.05, 4.592, 10.386], [1.365, 6.654, 7.414], [8.922, 6.267, 7.845], [7.893, 8.285, 9.5], [2.285, 7.72, 9.686], [2.509, 8.99, 5.792], [2.345, 6.822, 17.333], [2.26, 10.498, 5.266], [3.76, 1.258, 10.687], [4.19, 7.248, 8.062], [8.236, 1.189, 8.968], [9.948, 6.637, 5.499], [6.011, 10.142, 7.433], [7.526, 5.428, 5.804], [3.838, 7.306, 9.624], [5.747, 3.474, 6.206], [6.174, 0.145, 10.398], [4.978, 2.168, 6.746], [7.032, 2.108, 13.63], [10.248, 4.251, 11.769], [4.911, 2.234, 8.389], [9.001, 5.64, 6.353], [7.699, 8.852, 11.93], [5.216, 6.1, 6.166], [1.629, 1.094, 7.69], [0.217, 2.623, 11.718], [0.963, 3.523, 7.853], [8.572, 1.554, 13.908], [9.194, 7.342, 9.052], [8.752, 2.579, 16.845], [3.195, 2.272, 11.908], [7.506, 9.628, 10.428], [8.413, 10.495, 14.241], [5.861, 7.173, 12.094], [1.632, 2.126, 12.361], [6.573, 4.87, 8.259], [2.074, 9.091, 7.344], [6.484, 0.258, 19.063], [4.212, 5.898, 10.257], [9.496, 6.437, 14.618], [9.556, 1.922, 12.627], [7.986, 6.298, 15.02], [6.244, 4.941, 6.652], [4.938, 7.596, 6.694], [1.471, 7.997, 8.339], [6.199, 8.6, 6.966], [1.042, 6.544, 5.815], [1.518, 5.007, 5.531], [0.704, 3.779, 6.251], [9.942, 5.082, 20.648], [4.38, 4.37, 18.332], [6.39, 6.553, 23.151], [9.89, 4.03, 22.962], [6.389, 6.412, 20.629], [8.14, 5.438, 23.444], [8.136, 9.317, 24.897], [7.542, 8.12, 20.061], [6.39, 4.028, 22.96], [8.184, 10.444, 21.319], [2.89, 6.552, 23.153], [5.087, 8.019, 20.877], [4.64, 5.438, 23.443], [1.138, 0.19, 23.429], [8.143, 6.878, 24.964], [5.03, 3.504, 15.908], [9.889, 1.309, 23.143], [4.578, 6.304, 16.22], [8.087, 5.514, 21.322], [1.182, 1.459, 19.034], [4.701, 5.38, 21.226], [4.637, 9.318, 24.901], [4.64, 6.877, 24.966], [3.316, 2.695, 20.335], [6.387, 9.281, 22.948], [4.638, 4.064, 24.912], [9.89, 6.555, 23.142], [4.638, 1.622, 24.958], [9.89, 9.284, 22.946], [6.391, 8.027, 24.534], [5.631, 3.475, 13.987], [2.743, 1.424, 16.656], [2.89, 9.278, 22.947], [6.132, 5.053, 17.026], [10.038, 9.615, 20.86], [1.046, 0.339, 21.356], [3.315, 7.569, 12.409], [1.139, 5.438, 23.442], [9.89, 8.026, 24.528], [1.14, 4.064, 24.914], [1.139, 1.621, 24.96], [6.258, 0.939, 16.644], [2.89, 8.027, 24.534], [2.889, 1.305, 23.142], [9.848, 6.367, 19.187], [3.006, 8.11, 21.019], [9.89, 2.771, 24.541], [6.389, 2.771, 24.54], [7.601, 6.669, 16.562], [2.769, 0.864, 20.47], [8.138, 4.064, 24.916], [1.744, 3.836, 18.499], [2.888, 4.028, 22.958], [2.728, 9.461, 19.585], [2.585, 4.805, 15.896], [4.638, 0.189, 23.428], [1.135, 6.877, 24.964], [6.389, 1.305, 23.145], [8.572, 7.65, 18.195], [3.322, 3.344, 16.989], [8.139, 1.622, 24.962], [1.251, 8.085, 18.495], [2.727, 6.686, 19.732], [5.05, 9.465, 12.77], [1.306, 5.138, 21.267], [1.138, 9.317, 24.9], [3.133, 4.668, 20.192], [8.139, 0.192, 23.428], [4.55, 0.136, 21.271], [10.099, 3.296, 19.774], [6.365, 9.681, 20.782], [2.889, 2.771, 24.538], [7.15, 0.301, 17.686], [9.019, 2.364, 15.27], [7.675, 3.705, 17.212], [0.901, 8.122, 20.85], [4.988, 4.858, 12.74], [1.648, 10.423, 14.866], [9.887, 9.155, 18.972], [6.128, 10.026, 14.79], [0.502, 8.268, 14.968], [8.446, 1.191, 17.731], [7.291, 7.487, 12.54], [6.654, 5.974, 18.765], [7.523, 9.36, 17.263], [6.965, 5.029, 14.836], [0.591, 2.805, 18.701], [10.244, 7.758, 17.023], [2.494, 7.106, 14.902], [1.842, 9.523, 17.109], [3.98, 9.935, 15.78], [3.037, 6.309, 16.065], [3.141, 3.751, 11.218], [2.578, 10.457, 16.072], [7.269, 7.637, 14.08], [8.21, 6.298, 12.246], [4.547, 8.256, 12.047], [10.308, 2.85, 17.364]]}, "structure_after_r2SCAN": {"cell_angstrom": [10.5, 10.5, 30.0], "elements": "O O Si O Si O O O O O Si Si O O O O O O O Si O O Si O O O O O Si O O O O Si O Si O Si O O Si O O O Si O O O Si O Si Si Si Si Si O O O O O O O O O Si Si Si Si O Si O Si Hf O O O Hf Hf O O O O O O Hf Hf O O O O O O O O O O O O O O O Hf Hf O O Hf Hf O O Hf Hf O O O Hf O O Hf Hf Hf O Hf O O O O O Hf O O Hf Hf O Hf O O O O Hf Hf O O Hf Hf P O O O O O O La La O P O O O P O O O O P O P O O P O", "tags": "00010011011110000011101100110101000001010110010010111111110011111000000011221221212122212111122122222211211112222122112211212112221121111212111211111111111111111111111111", "positions_angstrom": [[3.497, 2.172, 6.131], [4.709, 10.22, 8.458], [0.591, 2.062, 8.493], [7.294, 2.428, 9.206], [2.102, 1.363, 6.141], [1.678, 7.81, 5.034], [0.612, 2.23, 10.103], [4.45, 2.312, 13.136], [9.574, 1.588, 8.15], [8.685, 0.244, 10.238], [7.021, 3.971, 9.509], [9.262, 5.276, 11.111], [5.952, 4.065, 10.656], [1.025, 2.388, 5.476], [9.637, 4.157, 6.224], [4.038, 8.484, 5.686], [7.383, 0.137, 8.1], [5.687, 0.768, 6.291], [4.593, 8.546, 10.546], [4.666, 4.781, 11.318], [9.808, 6.578, 10.36], [10.448, 8.305, 8.766], [4.924, 0.924, 9.553], [8.464, 4.431, 10.023], [1.365, 6.654, 7.414], [8.922, 6.267, 7.845], [7.883, 8.284, 9.408], [2.299, 7.746, 9.684], [2.509, 8.99, 5.792], [2.726, 6.638, 16.822], [2.26, 10.498, 5.266], [3.863, 1.265, 10.71], [4.19, 7.248, 8.062], [8.236, 1.189, 8.968], [9.948, 6.637, 5.499], [6.011, 10.142, 7.433], [7.526, 5.428, 5.804], [3.861, 7.362, 9.644], [5.747, 3.474, 6.206], [6.206, 0.104, 10.362], [4.978, 2.168, 6.746], [7.42, 2.629, 13.233], [10.373, 4.28, 11.737], [4.911, 2.234, 8.389], [9.001, 5.64, 6.353], [7.729, 8.723, 11.808], [5.216, 6.1, 6.166], [1.629, 1.094, 7.69], [0.407, 2.67, 11.672], [0.963, 3.523, 7.853], [8.683, 1.72, 13.669], [9.199, 7.346, 9.043], [9.309, 2.557, 16.627], [3.404, 2.34, 11.909], [7.538, 9.609, 10.384], [8.201, 10.73, 13.922], [5.759, 7.281, 12.23], [1.834, 2.256, 12.337], [6.573, 4.87, 8.259], [2.074, 9.091, 7.344], [7.171, 0.3, 18.904], [4.26, 6.024, 10.385], [9.874, 6.389, 14.182], [9.788, 1.841, 12.469], [8.426, 6.226, 14.789], [6.244, 4.941, 6.652], [4.938, 7.596, 6.694], [1.471, 7.997, 8.339], [6.199, 8.6, 6.966], [1.042, 6.544, 5.815], [1.518, 5.007, 5.531], [0.704, 3.779, 6.251], [10.698, 5.02, 20.446], [5.133, 4.553, 18.205], [7.23, 6.627, 22.9], [10.73, 4.104, 22.71], [7.175, 6.46, 20.444], [8.98, 5.512, 23.192], [8.976, 9.391, 24.646], [8.268, 8.127, 19.9], [7.23, 4.103, 22.708], [9.013, 10.491, 21.072], [3.73, 6.627, 22.902], [5.862, 8.069, 20.739], [5.479, 5.513, 23.192], [1.978, 0.264, 23.178], [8.983, 6.952, 24.712], [5.701, 3.304, 15.983], [10.729, 1.384, 22.892], [5.105, 6.093, 15.992], [8.89, 5.578, 21.1], [1.743, 1.467, 18.855], [5.43, 5.438, 20.983], [5.477, 9.392, 24.65], [5.48, 6.952, 24.715], [4.166, 2.658, 19.437], [7.227, 9.355, 22.697], [5.478, 4.138, 24.661], [10.73, 6.63, 22.89], [5.478, 1.696, 24.707], [10.73, 9.358, 22.695], [7.23, 8.102, 24.283], [5.878, 3.524, 13.96], [3.388, 1.17, 16.647], [3.73, 9.353, 22.696], [6.752, 5.013, 16.909], [10.861, 9.723, 20.565], [1.919, 0.392, 21.114], [3.223, 8.019, 12.611], [1.979, 5.512, 23.191], [10.73, 8.1, 24.277], [1.98, 4.138, 24.663], [1.979, 1.696, 24.709], [6.691, 0.769, 16.523], [3.73, 8.101, 24.283], [3.729, 1.379, 22.891], [10.648, 6.362, 19.016], [3.808, 8.082, 20.741], [10.73, 2.846, 24.29], [7.229, 2.845, 24.288], [8.157, 6.663, 16.329], [3.663, 0.869, 20.232], [8.978, 4.138, 24.665], [2.274, 3.872, 18.319], [3.728, 4.103, 22.707], [3.831, 9.592, 19.501], [3.293, 4.322, 15.96], [5.478, 0.263, 23.176], [1.975, 6.951, 24.712], [7.229, 1.38, 22.894], [9.143, 7.58, 17.975], [4.123, 3.014, 17.23], [8.979, 1.696, 24.711], [1.709, 7.736, 18.282], [3.496, 6.682, 19.362], [5.209, 9.629, 12.787], [2.099, 5.182, 21.005], [1.978, 9.391, 24.649], [3.908, 4.719, 19.899], [8.979, 0.266, 23.177], [5.465, 0.356, 21.094], [10.637, 3.282, 19.518], [7.174, 9.725, 20.596], [3.729, 2.845, 24.286], [7.723, 0.245, 17.486], [9.34, 2.351, 15.038], [8.309, 3.7, 17.118], [1.738, 8.222, 20.487], [5.11, 4.949, 12.845], [2.021, 10.144, 15.016], [10.504, 9.053, 18.766], [6.479, 9.613, 14.884], [1.382, 7.755, 14.7], [9.011, 1.119, 17.411], [7.266, 7.38, 12.419], [7.47, 6.037, 18.566], [8.08, 9.281, 17.123], [7.397, 4.968, 14.74], [1.162, 2.796, 18.458], [10.767, 7.592, 16.771], [3.102, 6.281, 14.468], [2.403, 9.391, 17.319], [4.35, 9.572, 15.747], [3.596, 5.832, 15.815], [3.429, 3.778, 11.155], [3.032, 10.212, 16.155], [7.542, 7.485, 13.924], [7.945, 6.08, 11.94], [4.535, 8.477, 12.127], [10.883, 2.794, 17.106]]}, "run_times": ["melt and quench of 2 cells with the learned potential PET-MAD, 64 runs (170 atoms): 2,454 to 5,757 s each on 4 vCPUs (AMD EPYC, Intel Xeon).", "r²SCAN relaxation, 128 runs (170 atoms): 108 to 1,222 s each on 16 vCPUs (AMD EPYC, Intel Xeon).", "HSE06 single point, 4 runs (170 atoms): 408 to 921 s each on 16 vCPUs (AMD EPYC, Intel Xeon)."]}